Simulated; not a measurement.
{"material": "A free film of polar orthorhombic (Pca2₁) HfO2 with (010) faces, 6 layers of cations thick, at its crystal's own lattice, with 1 × (O replaced by NH) on each face of the cell", "series": ["A free film of polar orthorhombic (Pca2₁) HfO2 with (010) faces, 6 layers of cations thick, at its crystal's own lattice, with both faces ended alike. What changes is the ending.", "A free film of HfO2 with faces that come from the fluorite cube's {100}, 6 layers of cations thick, at its crystal's own lattice, with 1 × (O replaced by NH) on each face of the cell. What changes is the phase and its face.", "A free film of a compound in the phase polar orthorhombic (Pca2₁) with (010) faces, 6 layers of cations thick, at its crystal's own lattice, with 1 × (O replaced by NH) on each face of the cell. What changes is the compound.", "A free film of polar orthorhombic (Pca2₁) HfO2 with (010) faces, 6 layers of cations thick, at its crystal's own lattice, with n × (O replaced by NH) on each face of the cell. What changes is the number n."], "method": "Plane-wave PAW DFT in VASP 6.6.1, with static nuclei and a 600 eV cutoff, on a neutral periodic film of Hf12O22N2H2 with 14 Å of vacuum and a dipole correction. It was cut from the crystal's r²SCAN+rVV10 structure (indexed on a cell of 5.225, 5.015 and 5.038 Å at 90.0°, 90.0° and 90.0°), with a face of 5.038 × 5.225 Å at 90.0°. Energies are on a 2×2 k-mesh that is shifted off Γ. Levels are on a 2×2 one with Γ, which can miss a band's edge, and so are HSE06's energies, as differences from r²SCAN+rVV10's. One-shot HSE06 is HSE06's energy and levels on r²SCAN+rVV10's orbitals, without self-consistency. There is no vibrational energy, substrate or electrode. The learned potential PET-MAD, with an electrostatic term of ours, relaxed 572 arrangements of a face on 2 cuts of the crystal, with the inside held, and then 69 whole films. It also relaxed 1 start made from the forms that like films take at another thickness or strain, in a smaller cell or in a like compound. With steps from PET-MAD, r²SCAN+rVV10 relaxed 3 structures, and this is the lowest that keeps the phase. The others ended +0.10 and -1.62 eV from it. No larger cell was searched, and no other phase unless this film or a like one fell into it. Every atom was free, with no symmetry. The other functionals' values are single points on that structure and on its crystal's. By our own marks, a film keeps its phase if at most a twentieth of its middle layers' bonds break, as few are new, and as vectors they lie within 0.35 Å of the crystal's on average. A bond that moves by over 1.2 Å counts as broken.", "known_errors": ["We have no measured energy for this sort of ending.", "The crystals' ionisation energies in HSE06, one-shot or self-consistent, against 9 from photoemission on oxides and GaN: 7% off on average (our mark is 10%), and 3 are too large in size; the changes between them are 71% off (mark 50%), and 24 of 27 go the right way. This missed our marks.", "A search with twice the effort, from another seed, found a lower form, by over 0.02 J/m², in 3 of 34 films with an ending or moved ions that keep their phase. The largest gain was 0.09 J/m², or 8% of their mean surface energy.", "The records give the forms so found, but a film with no such start may have missed as much.", "With hydrogen on the faces, the levels depend on which of several nearly tied arrangements is lowest. In 33 of our first 94 watered films with several forms, those within 0.1 eV of each other differed by over 0.5 eV in the vacuum's step, and by up to 1.9 eV, or 30% of an ionisation energy.", "In PBEsol, Quantum ESPRESSO's energies for each area differ from VASP's by 1.1% on average, in 82 of our bare films.", "On average over the 348 of our bare HfO2 films that had both, one-shot HSE06 differs from self-consistent HSE06 by 0.3% in the energy for each area, +0.05 eV (+0.6%) in the ionisation energy and +0.13 eV (+2.5%) in the gap.", "Another code, our DFT code, with its own PAW files, puts the polar, antipolar and tetragonal crystals' r²SCAN+rVV10 energies over the monoclinic's within 2.1 meV per cation of VASP's, and within 3.5%."], "doubts": ["Some of these results are doubtful; see the notes after them."], "thickness_at_the_crystal's_density_nm": 1.5, "r²SCAN+rVV10_phase": "Of the 40 bonds that its middle has as cut, it has broken 0, and it has made 0 new. As vectors they lie 0.08 Å from the crystal's. The coordination there is 6.8. So it keeps its phase. It is only metastable, as another film that was found lies 1.62 eV a cell (135 meV per cation) lower in r²SCAN+rVV10, at the same lattice. Of the 44 bonds that that one's middle has as cut, it has broken 8, and it has made 3 new. As vectors they lie 0.81 Å from the crystal's. The coordination there is 6.6. So it has left its phase, as it was cut. Of the compound's crystals that we calculated, each turned and strained to fit, the nearest to its middle is monoclinic (P2₁/c), with the atoms a root-mean-square 0.07 Å off, and the next is non-polar orthorhombic (Pbcn), at 0.39 Å.", "energies": {"about": "The film's energy over that of its crystal and the gases, for the area of its two faces, so it's their mean. The cell takes up 2 NH3 and gives off 2 H2O, as free molecules at 0 K.", "surface_energy_J_per_m2": {"r²SCAN+rVV10": 3.021, "r²SCAN": 2.754, "PBEsol": 2.619, "LDA": 2.924, "one-shot HSE06": 2.552, "HSE06": 2.545, "spread_as_percent_of_the_main_value": 16}, "the_compound's_usual_phase": "monoclinic (P2₁/c)", "the_film's_energy_over_that_phase's_crystal_and_the_gases_meV_per_cation": {"r²SCAN+rVV10": 872.0, "r²SCAN": 815.8, "PBEsol": 777.0, "LDA": 849.2, "one-shot HSE06": 770.7, "HSE06": 769.3}, "its_own_crystal's_part_of_that_meV_per_cation": {"r²SCAN+rVV10": 44.8, "r²SCAN": 61.7, "PBEsol": 60.0, "LDA": 48.6, "one-shot HSE06": 71.9, "HSE06": 72.4}, "coverage": "3.80 × (O replaced by NH) per nm²", "energy_of_the_change_from_the_bare_film_eV": {"for": "each (O replaced by NH)", "r²SCAN+rVV10": 1.136, "r²SCAN": 1.107, "PBEsol": 1.155, "LDA": 1.302, "one-shot HSE06": 1.016, "HSE06": 1.014, "methods_agree_on_the_sign": "yes"}}, "r²SCAN+rVV10_stress": {"about": "The film's stress beyond its crystal's, as the mean of its two faces. It's positive where a face would shrink, and x is along the cell's first axis.", "surface_stress_N_per_m": {"xx": 3.02, "yy": 3.66, "xy": 3.61}}, "r²SCAN+rVV10_polarisation": {"cations'_mean_shift_against_the_anions_along_x_y_and_the_normal_A": {"in_the_crystal": [-0.287, 0.0, 0.0], "in_the_film's_middle": [-0.277, -0.034, 0.0]}, "about_that_shift": "The film's is the crystal's, plus the mean change in each middle cation's offset from the centre of the 8 anions that are its nearest in the unstrained crystal.", "that_shift_in_the_middle_along_the_crystal's_as_percent_of_it": 97}, "levels_eV": {"the_top's_vacuum_over_the_bottom's": {"r²SCAN+rVV10": 0.0, "r²SCAN": 0.0, "PBEsol": 0.0, "LDA": 0.0, "HSE06": 0.0}, "about_the_edges": "Against the vacuum beside each face. The film's own edges are its last filled and first empty levels, wherever in the film they lie. The crystal's edges are those of the bulk, placed by the mean potential at the middle layers' cations, so they leave out surface states and confinement.", "the_film's_own_edges": {"r²SCAN+rVV10": {"top": {"ionisation_energy": 5.8, "electron_affinity": 2.51}, "bottom": {"ionisation_energy": 5.8, "electron_affinity": 2.52}, "gap": 3.29}, "one-shot HSE06": {"top": {"ionisation_energy": 6.36, "electron_affinity": 2.05}, "bottom": {"ionisation_energy": 6.36, "electron_affinity": 2.05}, "gap": 4.3}, "HSE06": {"top": {"ionisation_energy": 6.32, "electron_affinity": 2.11}, "bottom": {"ionisation_energy": 6.32, "electron_affinity": 2.11}, "gap": 4.21}}, "the_crystal's_edges": {"r²SCAN+rVV10": {"top": {"ionisation_energy": 7.01, "electron_affinity": 2.0}, "bottom": {"ionisation_energy": 7.01, "electron_affinity": 2.01}, "gap": 5.01}, "one-shot HSE06": {"top": {"ionisation_energy": 7.77, "electron_affinity": 1.49}, "bottom": {"ionisation_energy": 7.77, "electron_affinity": 1.5}, "gap": 6.27}, "HSE06": {"top": {"ionisation_energy": 7.75, "electron_affinity": 1.57}, "bottom": {"ionisation_energy": 7.75, "electron_affinity": 1.57}, "gap": 6.18}}, "change_in_the_crystal's_ionisation_energy_from_the_bare_film_as_the_faces'_mean": {"r²SCAN+rVV10": -0.84, "one-shot HSE06": -0.84, "HSE06": -0.85, "methods_agree_on_the_sign": "yes"}}, "r²SCAN+rVV10_structure": {"about": "Coordinations are Hoppe's effective ones, with their weighted bond lengths. An anion's charge is Bader's, with its hydrogens'. A face's anions are those down to 1.2 Å under its outer layer of cations.", "space_group_within_0.05_A": "Pc", "its_cut_leaves_two_like_faces": true, "the_crystal": {"coordination": 6.8, "bond_A": 2.131, "bader_charge_e": 2.66, "anions": ["4 O on 3 cations at 2.10 Å, -1.32 e", "4 O on 4 cations at 2.17 Å, -1.34 e"]}, "layers_of_cations_from_the_top": {"coordination": [5.1, 6.1, 6.8, 6.8, 6.1, 5.1], "bond_A": [2.093, 2.106, 2.131, 2.131, 2.106, 2.093], "bader_charge_e": [2.56, 2.65, 2.66, 2.66, 2.65, 2.56]}, "spacings_between_them_A": [2.53, 2.678, 2.331, 2.678, 2.53], "their_changes_from_the_crystal's_percent": [8.7, -0.3, 0.1, -0.3, 8.7], "each_face's_anions_and_any_foreign_ones_inside": {"top": ["1 NH on 2 cations at 2.14 Å, -1.17 e", "1 O on 2 cations at 2.03 Å, -1.29 e", "1 O on 3 cations at 2.09 Å, -1.32 e", "1 O on 4 cations at 2.18 Å, -1.35 e"], "bottom": ["1 NH on 2 cations at 2.14 Å, -1.17 e", "1 O on 2 cations at 2.03 Å, -1.29 e", "1 O on 3 cations at 2.09 Å, -1.32 e", "1 O on 4 cations at 2.18 Å, -1.35 e"]}, "cell_A": [[5.038, 0.0, 0.0], [0.0, 5.225, 0.0], [0.0, 0.0, 31.1]], "fractional_positions": {"H": "0.9549 0.1703 0.7743; 0.9548 0.6704 0.2257", "N": "0.9629 0.1793 0.7416; 0.9628 0.6794 0.2584", "O": "0.4574 0.6967 0.7329; 0.9598 0.6637 0.6754; 0.4801 0.2360 0.6737; 0.9659 0.1619 0.6596; 0.4918 0.7446 0.6483; 0.1110 0.3836 0.5940; 0.5954 0.1447 0.5908; 0.0932 0.8649 0.5702; 0.6128 0.6295 0.5680; 0.9941 0.2341 0.5067; 0.4899 0.2627 0.5064; 0.4899 0.7627 0.4936; 0.9941 0.7340 0.4933; 0.6128 0.1295 0.4320; 0.0932 0.3649 0.4298; 0.5953 0.6447 0.4092; 0.1110 0.8836 0.4060; 0.4918 0.2447 0.3517; 0.9660 0.6620 0.3404; 0.4801 0.7360 0.3263; 0.9598 0.1638 0.3246; 0.4574 0.1967 0.2671", "Hf": "0.2079 0.4371 0.7080; 0.7131 0.9382 0.7018; 0.7438 0.4546 0.6252; 0.2590 0.0198 0.6220; 0.2445 0.5286 0.5381; 0.7405 0.9625 0.5369; 0.7405 0.4625 0.4631; 0.2445 0.0286 0.4619; 0.2589 0.5198 0.3780; 0.7438 0.9546 0.3748; 0.7131 0.4382 0.2982; 0.2078 0.9371 0.2920"}}, "notes_on_the_results": {"doubts": ["Any faces with which it leaves its phase are passed over, so its faces needn't be those that it has at other thicknesses.", "The bare film that its change counts from is only metastable, 0.44 J/m² over one that has left the phase, in r²SCAN+rVV10.", "No barrier towards the lower film was calculated, so this one may only rest on a shoulder on the way there."]}, "run_times": ["a crystal's r²SCAN+rVV10 relaxation in VASP, with steps from PET-MAD, 6 runs (12 atoms): 264 to 519 s each on 8 vCPUs (AMD EPYC).", "a search of the faces with the learned potential PET-MAD, 7 runs (36 to 38 atoms): 108 to 389 s each on 16 vCPUs (AMD EPYC).", "a film's r²SCAN+rVV10 relaxation in VASP, with steps from PET-MAD, 13 runs (36 to 38 atoms): 285 to 812 s each on 16 vCPUs (AMD EPYC, Intel Xeon).", "relaxations with the learned potential PET-MAD, 10 runs (36 to 38 atoms): 21 to 92 s each on 8 vCPUs (AMD EPYC, Intel Xeon).", "a film's single points in VASP, in r²SCAN+rVV10, r²SCAN, PBEsol and the LDA, with Bader's charges by critic2, 2 runs (36 to 38 atoms): 494 to 558 s each on 16 vCPUs (AMD EPYC).", "a film's one-shot HSE06 single point in VASP, after one in r²SCAN+rVV10, 2 runs (36 to 38 atoms): 344 to 598 s each on 16 vCPUs (AMD EPYC, Intel Xeon).", "a film's HSE06 single point in VASP, after one in r²SCAN+rVV10, 2 runs (36 to 38 atoms): 1,395 to 1,942 s each on 32 vCPUs (AMD EPYC, Intel Xeon).", "a crystal's single points in VASP, in r²SCAN+rVV10, r²SCAN, PBEsol and the LDA, with Bader's charges by critic2, 2 runs (12 atoms): 212 to 257 s each on 8 vCPUs (AMD EPYC).", "a crystal's one-shot HSE06 single point in VASP, after one in r²SCAN+rVV10, 3 runs (12 atoms): 124 to 157 s each on 8 vCPUs (AMD EPYC).", "a crystal's HSE06 single point in VASP, after one in r²SCAN+rVV10 (12 atoms): 361 s on 16 vCPUs (AMD EPYC).", "a crystal's HSE06 single point in VASP, after one in r²SCAN+rVV10, 2 runs (12 atoms): 583 to 599 s each on 32 vCPUs (AMD EPYC).", "a crystal's r²SCAN+rVV10 relaxation in VASP, with steps from PET-MAD, 3 runs (12 to 24 atoms): 415 to 482 s each on 16 vCPUs (AMD EPYC).", "a crystal's single points in VASP, in r²SCAN+rVV10, r²SCAN, PBEsol and the LDA, with Bader's charges by critic2 (12 atoms): 176 s on 16 vCPUs (AMD EPYC).", "a film's r²SCAN+rVV10 single point in VASP, as a triplet (36 atoms): 1,358 s on 16 vCPUs (AMD EPYC).", "a molecule's r²SCAN+rVV10 relaxation in VASP, and its single points in the other functionals, 2 runs (3 to 4 atoms): 344 to 457 s each on 16 vCPUs (AMD EPYC, Intel Xeon)."]}